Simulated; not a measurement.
{"formula": "C6H5NO2S3", "space_group": "P2_1/c", "property": "orbital make-up of the electronic states", "method": {"name": "r²SCAN+rVV10, with Löwdin's projections of the states", "program": "our DFT code", "known_error": "In our tests on 61 crystals, our DFT code and VASP agreed within 0.05 eV on a centre and 1 point on a share nine times in ten, but another choice of orbitals often changes a share by 10 to 60% of itself, and typically moves a centre by 0.1 eV, or by 0.3 for an early metal's d and 0.7 for a metal's p."}, "notes": ["Our DFT code projects the states on free atoms' orbitals, made orthogonal by Löwdin's method, and our own script averages over energy, so counts and shares are approximate.", "A shell's centre is the mean energy of the middle 80% of its filled states, over all its element's atoms, and its marks are the means around their 10% and 90% points. Its count includes its share of the bonds, so a formally empty shell has one too.", "Energies are from the valence-band top, and states are counted down to −12 eV. A shell may have gaps between its marks, so its centre is a mean and needn't be a level. Weight in a distant band can pull a mark far out, and the centre too.", "The shares of the highest filled and the lowest empty state are means over any states that are degenerate with them. Those within 0.3 eV can differ, since a flatter band nearby can outweigh that state.", "The rest of the states lies in shells that aren't named, such as most elements' outer s, or in no orbital, as between the atoms.", "The remaining notes are on the crystal's structure and ground state.", "In a crystal of molecules, the gap in r²SCAN+rVV10 was typically 35 to 45% narrower than by G₀W₀ in our tests."], "caution": "Some of these results are doubtful; see the notes after them.", "structure": {"cell": {"a": 8.424, "b": 8.945, "c": 11.424, "beta": 110.19}, "sites": [["C", "4e", 0.0097, 0.1683, 0.3794], ["C", "4e", 0.1616, 0.2211, 0.0849], ["C", "4e", 0.1919, 0.5591, 0.9057], ["C", "4e", 0.2366, 0.033, 0.5066], ["C", "4e", 0.2763, 0.0979, 0.0691], ["C", "4e", 0.4307, 0.6975, 0.0769], ["H", "4e", 0.0356, 0.1776, 0.0712], ["H", "4e", 0.2118, 0.2287, 0.6775], ["H", "4e", 0.2313, 0.0558, 0.9736], ["H", "4e", 0.2767, 0.0053, 0.1314], ["H", "4e", 0.4058, 0.1376, 0.0908], ["O", "4e", 0.0932, 0.73, 0.654], ["O", "4e", 0.4617, 0.2151, 0.8653], ["N", "4e", 0.1372, 0.1588, 0.4931], ["S", "4e", 0.018, 0.0102, 0.2866], ["S", "4e", 0.2976, 0.727, 0.9191], ["S", "4e", 0.3968, 0.5221, 0.1405]], "relaxed_in": "r²SCAN+rVV10", "starting_structure": "a measured one from the Crystallography Open Database"}, "values": {"filled_shells": {"C 2p": {"electrons_per_atom": 2.5, "centre_eV": -6.0, "lower_mark_eV": -9.8, "upper_mark_eV": -2.7}, "H 1s": {"electrons_per_atom": 0.7, "centre_eV": -5.57, "lower_mark_eV": -10.3, "upper_mark_eV": -3.7}, "O 2p": {"electrons_per_atom": 4.6, "centre_eV": -4.48, "lower_mark_eV": -7.6, "upper_mark_eV": -1.6}, "N 2p": {"electrons_per_atom": 3.1, "centre_eV": -6.51, "lower_mark_eV": -11.3, "upper_mark_eV": -1.7}, "S 3p": {"electrons_per_atom": 3.8, "centre_eV": -4.22, "lower_mark_eV": -8.6, "upper_mark_eV": -1.5}}, "shares_within_0.3_eV_of_the_valence_band_top_percent": {"C 2p": 42, "S 3p": 28, "O 2p": 19, "N 2p": 9, "the rest": 2}, "shares_within_0.3_eV_of_the_conduction_band_bottom_percent": {"C 2p": 40, "S 3p": 26, "O 2p": 16, "H 1s": 1, "the rest": 16}, "shares_of_the_highest_filled_state_percent": {"C 2p": 43, "S 3p": 28, "O 2p": 17, "N 2p": 10, "the rest": 2}, "shares_of_the_lowest_empty_state_percent": {"C 2p": 42, "S 3p": 22, "O 2p": 19, "H 1s": 1, "the rest": 16}}, "ground_state": {"method": "r²SCAN+rVV10", "program": "our DFT code", "energy_above_hull_meV_per_atom": 235, "magnetic_order": "none"}, "notes_on_the_results": {"notes": ["What a shell has below the lowest energy that is counted, as in the 2s bands of N, O and F, is left out, so its count can be short. That limit may run through a band here, so the marks and centres of H 1s and N 2p may depend on it."]}, "run_times": {"this_property": ["Our DFT code, r²SCAN+rVV10 single point with density of states (68 atoms, 36 k-points, 294-point k-mesh for the density of states): 2.4 min on 16 vCPUs (AMD EPYC)."]}}